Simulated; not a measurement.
{"formula": "BaMg2IrGe", "space_group": "P4/mmm", "property": "optical response and colour of a metal", "method": {"name": "r²SCAN", "program": "dft", "known_error": "In our tests on 21 metals, its reflectance near 633 nm missed the measured one by 4 percentage points in the median, but by 19 to 28 in copper, TiN and AuAl₂, and in an earlier test by 38 in VN."}, "notes": ["The spectrum is that of independent particles, without local fields or spin–orbit coupling. The free electrons' damping isn't calculated, but taken as 0.1 eV. The transitions between bands are smeared by 0.1 eV, and their lifetimes, which would smooth peaks and dips, are left out.", "A reflectance is a flat surface's at normal incidence, and the colour is that of its mirror reflection in daylight. They and ε are means over polarisations. The film is free-standing and has that mean ε, and the sunlight is AM1.5G. The sphere is far smaller than the wavelength, and a value for a range is a mean over photon energy.", "These are the figures of the magnetic order that is given, and can change much with that order. The plasma energy and colour can be far off if the moments are false.", "The lowest plasmon is taken as the first energy at which ε₁ rises through zero with an ε₂ under 2, or under 5 if that zero is sharp. The strongest peak of energy loss can lie far higher. Over 8 eV ε₁ often grazes zero, so the plasmon can be many eV wide, and another zero could have counted. Its energy hasn't been tested against measurement."], "caution": "The crystal's structure or ground state is in some doubt; see the notes after the results.", "structure": {"cell": {"a": 5.089, "c": 4.764}, "sites": [["Ba", "1a", 0, 0, 0], ["Mg", "2e", 0, 0.5, 0.5], ["Ir", "1d", 0.5, 0.5, 0.5], ["Ge", "1c", 0.5, 0.5, 0]], "relaxed_in": "r²SCAN", "starting_structure": "a calculated one from the Alexandria database"}, "values": {"unscreened_plasma_energy_of_free_electrons_eV": 2.89, "least_unscreened_plasma_energy_over_polarisations_eV": 2.53, "polarisation_of_plasmon_and_onset": "along c", "lowest_plasmon_eV": 11.79, "interband_onset_eV": null, "reflectance_percent": {"450 nm": 42, "550 nm": 42, "633 nm": 41, "650 nm": 41}, "permittivity_at_633_nm": {"ε1": 9.7, "ε2": 13}, "interband_ε2": {"0.5 eV": 5.8, "0.75 eV": 8.1, "1 eV": 11, "1.25 eV": 9.2, "1.5 eV": 10, "2 eV": 13, "3 eV": 14, "5 eV": 6.4}, "colour_CIELAB": {"L*": 71, "a*": -1, "b*": 1, "C*": 1}, "sunlight_absorbed_by_an_opaque_piece_percent": 59, "daylight_through_a_10_nm_film_percent": 31, "width_of_hyperbolic_range_eV": 0.0, "absorption_of_a_small_sphere_in_water_um2_per_um3": {"400 to 700 nm": 14, "700 to 1350 nm": 5.3}, "mean_interband_ε2_from_800_to_2500_nm": 9.0}, "ground_state": {"method": "r²SCAN", "program": "dft", "energy_above_hull_meV_per_atom": 115, "magnetic_order": "ferromagnetic"}, "notes_on_the_results": {"notes": ["The free electrons' plasma energy is 2.89 eV (2.5 across c and 3.5 along c). The plasmon is given for light polarised along c, where the crystal conducts best. That polarisation's ε₁ first rises through zero at 0.68 eV, but with an ε₂ of 11 that is too damped to count as a plasmon. The lowest zero that is sharp, or has little loss, is the plasmon at 11.79 eV.", "Up to 8 eV, the mean ε₂ of the transitions between bands has local peaks of 14 at 2.2 eV and 15 at 3.2 eV. For light polarised along c, the ε₂ of the transitions between bands is already over 1 at 0.3 eV, the lowest energy that is looked at, so no onset is given. A clear window, in which it stays under 1 just above the plasmon, is looked for only where the plasmon lies under 5 eV.", "The absorption of a small sphere of it in water has no strong, clear peak between 0.5 and 5 eV, but rises to 74 μm² per μm³ by 5 eV. The sphere's plasmon needs ε₁ near −3.5 and a small ε₂.", "From 3.31 eV to 4.74 eV, ε₁ is negative for one polarisation and positive for another. But to count as hyperbolic it has to be larger in size than ε₂ in both, and no such range is 0.05 eV wide. Within that stretch it comes nearest at 3.50 eV, where ε is 2.1 + 8.5i across c and −5.7 + 22i along c.", "The remaining notes are on the crystal's structure and ground state.", "DFT often gives a metal weak moments that the real one lacks, so this one's may not be real."]}, "run_times": {"this_property": ["r²SCAN single point with independent-particle optics (5 atoms, 686 k-points, 77 bands, k·p interpolation between the k-points, spin-polarised): 2.5 min on 4 vCPUs (Intel Xeon)."]}}